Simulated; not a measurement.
{"formula": "CaSnO3", "space_group": "P2_1/c", "property": "large polarons", "method": {"name": "r²SCAN, by Fröhlich's model and Feynman's solution of it, from the band masses, the Born charges and the vibrations at Γ", "program": "dft", "known_error": "In our tests on six simple semiconductors and halides, the electrons' coupling lay within 20% of the value that follows from measurements in five (listed by Devreese, arXiv:cond-mat/0004497) and was half of it in CuCl (whose measured phonon we took from memory), and holes, edges of d or f bands and compounds of Pb, Bi or Po weren't tested."}, "notes": ["Spin–orbit coupling is left out. Where an edge is made of the levels of Sn, other than s levels, it can change that carrier's mass severalfold, and the other values change with the mass.", "Masses are in electron masses, at the polar phonons' energy from each band edge, and α is the Fröhlich coupling. The model leaves out short-range forces, which can trap a carrier whatever its α.", "Here k is in the reciprocal vectors of the cell that is given.", "The remaining notes are on the crystal's structure and ground state.", "The gap in r²SCAN is typically 20 to 30% too narrow, by our tests."], "caution": "Some of these results are doubtful; see the notes after them.", "values": {"electron_frohlich_coupling": 1.79, "electron_polaron_binding_meV": 114, "electron_polaron_mass_m_e": 0.53, "hole_frohlich_coupling": null, "hole_polaron_binding_meV": null, "hole_polaron_mass_m_e": null, "mean_longitudinal_polar_phonon_meV": 62}, "structure": {"cell": {"a": 6.433, "b": 5.499, "c": 7.324, "beta": 95.78}, "sites": [["Ca", "4e", 0.1122, 0.2317, 0.1638], ["Sn", "4e", 0.406, 0.7376, 0.0757], ["O", "4e", 0.1118, 0.68, 0.6114], ["O", "4e", 0.3054, 0.0868, 0.4498], ["O", "4e", 0.4322, 0.5606, 0.3319]], "relaxed_in": "r²SCAN", "starting_structure": "a calculated one from the Alexandria database"}, "ground_state": {"method": "r²SCAN", "program": "dft", "energy_above_hull_meV_per_atom": 52, "magnetic_order": "none"}, "notes_on_the_results": {"notes": ["ε∞ is 3.77 and ε₀ is 13.8, and 1/ε∞ − 1/ε₀, as a mean over directions, is 0.192. The longitudinal polar modes that screen most lie between 27 and 85 meV. One mean stands for them only roughly.", "Electrons, at Γ: the conductivity mass is 0.38, and α uses ⟨√m⟩² = 0.38. Summed over the polar modes, α is 1.79, and with a mean phonon of 62 meV the length √(ħ/2mω) is 12.7 Å. The polaron is bound by 114 meV, and its mass is 0.53.", "Holes, at the zone-boundary point k = (0.5, 0.5, −0.5): the conductivity mass is 3.5, and α uses ⟨√m⟩² = 4.6, over 2 bands. Summed over the polar modes, α is 6.07, and with a mean phonon of 64 meV the length √(ħ/2mω) is 3.6 Å. The polaron is bound by 433 meV, and its mass is 85. With the band's anisotropy, the coupling is taken to add to the polaron's mass as α = 7.67 would in a round band. The bands' mixing, which is left out, would make the polaron heavier. By direction and band, the masses run from about 1.6 to 14 or more, so one mass stands for them only roughly. The polaron's binding and mass are unsure, since so strongly coupled a carrier may well trap itself and hop, which a large polaron's model doesn't describe. None of these numbers for the holes counts as a value, since in r²SCAN another valley at Γ, or a flat stretch of the band, lies within 0.05 eV of their edge, and the model leaves that out.", "The remaining notes are on the crystal's structure and ground state.", "The crystal lies 52 meV per atom above another structure of this formula, a measured one (COD 9015404) in space group Pnma."]}, "run_times": {"this_property": ["r²SCAN DFPT Γ-point phonons, permittivity and Born charges with their ground state (20 atoms, 36 k-points, further k-points of its own for the field's response): 57 s on 16 vCPUs (Intel Xeon).", "r²SCAN single point with band energies, 2 runs (20 atoms, 36 k-points, bands at 105 k-points): 18 to 20 s each on 16 vCPUs (Intel Xeon).", "r²SCAN single point with band energies, 3 runs (20 atoms, 36 k-points): from 17 s to 20 s (both of those: bands at 15 k-points) on 4 vCPUs (Intel Xeon), summing to 56 s.", "Together these used 29 vCPU-minutes."]}}